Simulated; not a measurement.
{"formula": "BaPtPuS3", "space_group": "Cmcm", "property": "orbital make-up of the electronic states", "method": {"name": "r²SCAN, with Löwdin's projections of the states", "program": "our DFT code", "known_error": "In our tests on 61 crystals, our DFT code and VASP agreed within 0.05 eV on a centre and 1 point on a share nine times in ten, but another choice of orbitals often changes a share by 10 to 60% of itself, and typically moves a centre by 0.1 eV, or by 0.3 for an early metal's d and 0.7 for a metal's p."}, "notes": ["Our DFT code projects the states on free atoms' orbitals, made orthogonal by Löwdin's method, and our own script averages over energy, so counts and shares are approximate.", "A shell's centre is the mean energy of the middle 80% of its filled states, over all its element's atoms, and its marks are the means around their 10% and 90% points. Its count includes its share of the bonds, so a formally empty shell has one too.", "Energies are from the valence-band top, and states are counted down to −12 eV, or −17 for Ba 5p, Pu 6d and S 3p. A shell may have gaps between its marks, so its centre is a mean and needn't be a level. Weight in a distant band can pull a mark far out, and the centre too.", "In reality the 5f states of Pu are much changed by spin–orbit coupling and by correlation, which are left out, so their figures are only a rough guide.", "The shares of the highest filled and the lowest empty state are means over any states that are degenerate with them. Those within 0.3 eV can differ, since a flatter band nearby can outweigh that state.", "The rest of the states lies in shells that aren't named, such as most elements' outer s, or in no orbital, as between the atoms. Most metals' empty p shells aren't projected on, so their neighbours' counts and shares take in part of that weight.", "The empty d shell of Ba is projected on for the shares, and not for the counts.", "The d shells of Ba and Pu are wide enough to take in part of the neighbours' states, so their weight in the filled states can be too high.", "These states are calculated without spin–orbit coupling, which would split Ba 5p and Pt 5d.", "The remaining notes are on the crystal's structure and ground state.", "A partly filled 5f shell has several states in r²SCAN, and a calculation can end in one that is up to 0.1 eV per atom above the lowest, with another gap and another ranking of the magnetic orders.", "r²SCAN puts the filled 5f levels of plutonium too high and the empty ones too low, so the real gap may be much wider than r²SCAN's.", "r²SCAN can choose the wrong magnetic order, or give one to a crystal that really has none."], "caution": "The crystal's structure or ground state is in some doubt; see the notes after the results.", "values": {"filled_shells": {"Ba 5p": {"electrons_per_atom": 6.0, "centre_eV": -13.25, "lower_mark_eV": -14.2, "upper_mark_eV": -12.4}, "Pt 5d": {"electrons_per_atom": 8.8, "centre_eV": -2.93, "lower_mark_eV": -5.1, "upper_mark_eV": -0.7}, "Pu 6d": {"electrons_per_atom": 2.5, "centre_eV": null, "lower_mark_eV": null, "upper_mark_eV": -1.2}, "Pu 5f": {"electrons_per_atom": 5.2, "centre_eV": -1.61, "lower_mark_eV": -2.8, "upper_mark_eV": -0.7}, "S 3p": {"electrons_per_atom": 4.7, "centre_eV": -3.61, "lower_mark_eV": -5.5, "upper_mark_eV": -1.1}}, "shares_within_0.3_eV_of_the_valence_band_top_percent": {"Pt 5d": 40, "S 3p": 31, "Pu 5f": 18, "Pu 6d": 4, "Ba 5d": 3, "the rest": 4}, "shares_within_0.3_eV_of_the_conduction_band_bottom_percent": {"Pu 5f": 74, "S 3p": 12, "Pt 5d": 9, "Ba 5d": 2, "Pu 6d": 2, "the rest": 2}, "shares_of_the_highest_filled_state_percent": {"Pu 5f": 39, "Pt 5d": 31, "S 3p": 26, "Ba 5d": 1, "the rest": 2}, "shares_of_the_lowest_empty_state_percent": {"Pu 5f": 96, "Pt 5d": 1, "S 3p": 1, "Pu 6d": 1, "Ba 5d": 1, "the rest": 1}}, "structure": {"cell": {"a": 4.029, "b": 13.842, "c": 10.066}, "sites": [["Ba", "4c", 0, 0.2537, 0.25], ["Pt", "4c", 0, 0.5291, 0.25], ["Pu", "4a", 0, 0, 0], ["S", "4c", 0, 0.9259, 0.25], ["S", "8f", 0, 0.3656, 0.558]], "relaxed_in": "r²SCAN", "starting_structure": "a calculated one from the Alexandria database"}, "ground_state": {"method": "r²SCAN", "program": "our DFT code", "energy_above_hull_meV_per_atom": 72, "magnetic_order": "antiferromagnetic"}, "notes_on_the_results": {"notes": ["Part of Pu 6d lies far down, among the s bands, which pull its lower mark down to −13.6 eV, and can pull its centre too, which comes out at −5.07 eV, so neither is given as a value.", "The highest energy at which Ba 5p holds most of the states is −12.96 eV, with no empty range between that and the next filled states.", "The remaining notes are on the crystal's structure and ground state.", "The ground state's moments on plutonium are the spins alone, without the orbital moments that spin–orbit coupling brings. The real moments on plutonium, and their order, may be quite different, or they may vanish.", "Against the structure on which the magnetic orders were first compared, the lowest one's relaxation strains the crystal by up to 1.8% and shifts atoms by up to 0.06 Å."]}, "run_times": {"this_property": ["Our DFT code, r²SCAN single point with density of states, 2 runs (12 atoms, 192 k-points, 1,176-point k-mesh for the density of states, spin-polarised): 2.4 to 3.8 min each on 16 vCPUs (Intel Xeon).", "Of these, the runs added for the analysis of the shells (methods run: r²SCAN) used 61 vCPU-minutes.", "Of these, the runs added for the analysis of the band edges (methods run: r²SCAN) used 39 vCPU-minutes.", "A calculation may also rest on runs that weren't added for it."]}}